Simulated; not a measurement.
{"formula": "LaOF", "space_group": "R-3m", "property": "doping limits", "method": {"name": "r²SCAN supercells of the charged native defects, at one k-point, relaxed in VASP, given their energies by single points in our DFT code, corrected for their size, and set against HSE06's band edges", "program": "VASP 6.6.1 for the supercells' structures, with our DFT code for their energies, our DFT code for the band edges and the permittivity, and pydefect 0.10.1 for the correction", "known_error": "Where two crystals' limits differed by 0.75 eV or more, the one with the lower value had reached the higher measured carrier density in 26 of 26 p-type pairs, mostly against three oxides, and 36 of 47 n-type ones, and in wide gaps the limits can be too hopeful by 0.7 eV or more. Those tests had VASP's energies for the supercells, and not our DFT code's. The cells weren't relaxed again in our DFT code, which would usually change the energies only slightly."}, "notes": ["The limits are from vacancies of La, O and F; interstitial La, O and F; the antisites F on O, F on La, O on La, La on F, La on O and O on F. Net charges are in brackets, with any spin. With its electrons paired, each is taken at its usual charges, or, if it has none, at growing charges of both signs, up to one that is too great for it, and beyond 4 only as far as its ions' full charges lead. Unpaired electrons are tried where one of those states has a level for them. A listed state needn't be the defect's stable one anywhere in the gap, and at a high charge may include carriers that the host traps beside it. The supercell has 66 atoms, and its images lie 10.7 Å apart. There, at one mean-value k-point, away from Γ, VASP relaxed 68 defect structures with PBEsol, and then, with r²SCAN, each defect's best at each charge that it held. A relaxation stops, often at its first step in the second functional, once it is predicted to gain under 4 meV more in the first or 8 meV in the second, and that gain is counted. One that runs out of steps may have up to 50 meV left. The size correction (after Kumagai and Oba) uses a static permittivity of 12.7 to 14.7 by axis.", "A limit is the Fermi level at which the first of these native defects costs nothing, and says nothing of whether a dopant dissolves or is shallow. The growth may be as rich in F as the element is at 0 K, and isn't limited by the hot gas.", "The remaining notes are on the crystal's structure and ground state.", "The gap in r²SCAN is typically 20 to 30% too narrow, by our tests."], "caution": "Some of these results are doubtful; see the notes after them.", "structure": {"cell": {"a": 4.049, "c": 20.224}, "sites": [["La", "6c", 0, 0, 0.2419], ["O", "6c", 0, 0, 0.1228], ["F", "6c", 0, 0, 0.3706]], "relaxed_in": "r²SCAN", "starting_structure": "a calculated one from the Materials Project"}, "values": {"host_band_gap_eV": 5.85, "p_type_limit_above_valence_band_eV": 1.42, "n_type_limit_below_conduction_band_eV": 0.52, "growth_for_these_limits": "the best for each doping"}, "ground_state": {"method": "r²SCAN", "program": "our DFT code", "energy_above_hull_meV_per_atom": 0, "magnetic_order": "none"}, "notes_on_the_results": {"notes": ["Aligned by the mean electrostatic potential, HSE06's valence-band top lies 0.66 eV below r²SCAN's, and its conduction-band bottom 0.50 eV above r²SCAN's, whose gap is 4.69 eV with the supercell's settings. The chemical potentials are bounded by the crystal's competing phases, calculated in our DFT code with r²SCAN at 0 K, and by O₂ at 1000 K and 1 bar, with free energies from CODATA and the NIST-JANAF tables. Any lower form of its own formula is ignored.", "The formation energies and limits are from single points in our DFT code with r²SCAN, at the same k-point, on the structures that VASP relaxed in that functional. The elements' energies are our DFT code's too, as the chemical potentials are. The structures, the spins and the orbitals that decide which states count are VASP's. So are r²SCAN's own gap and band edges above.", "p-type limit: 1.42 eV, counted from the valence-band top into the gap. With the Fermi level there, F on O (+) costs nothing. This is in the growth that favours p-type doping most, with chemical potentials, counted from the elements at 0 K, of −7.56 eV for La, −1.10 eV for O and −3.82 eV for F, in equilibrium with O₂ gas at 1000 K and 1 bar and solid La₂O₃ from the Materials Project.", "In that growth, with the Fermi level at the valence-band top, the formation energies, in the order in which the donors would pin it, are −1.42 eV for F on O (+), −1.41 eV for the F vacancy (+), −2.04 eV for the O vacancy (2+), −1.18 eV for La on F (4+), −0.85 eV for La on O (5+), −0.49 eV for interstitial La (3+), 1.61 eV for La on O (4+, spin 1/2), 0.53 eV for interstitial F (+), 1.98 eV for La on F (3+, spin 1/2), 1.46 eV for the O vacancy (+, spin 1/2), 3.18 eV for interstitial La (2+, spin 1/2), 5.00 eV for La on O (3+), 5.72 eV for La on F (2+, spin 1), 8.70 eV for La on O (2+, spin 3/2), 9.78 eV for La on F (+, spin 1/2) and 12.75 eV for La on O (+, spin 1). F on O (+) has 4 La at 2.53 to 2.57 Å, 3 F at 2.80 Å and 3 O at 2.89 Å, where O had 4 La at 2.42 Å, 3 F at 2.91 Å and 3 O at 2.93 Å.", "n-type limit: 0.52 eV, counted from the conduction-band bottom into the gap. With the Fermi level there, O on F (−) costs nothing. This is in the growth that favours n-type doping most, with chemical potentials, counted from the elements at 0 K, of 0.00 eV for La, −6.46 eV for O and −6.01 eV for F, in equilibrium with elemental La and solid LaF₃ from the Materials Project.", "In that growth, with the Fermi level at the conduction-band bottom, the formation energies, in the order in which the acceptors would pin it, are −0.52 eV for O on F (−), −0.48 eV for interstitial F (−), 0.16 eV for interstitial O (2−), 0.09 eV for the F vacancy (−), 0.61 eV for F on La (4−), 0.62 eV for the La vacancy (3−), 2.95 eV for La on F (4−), 2.84 eV for La on F (3−, spin 1/2), 3.97 eV for La on O (4−, spin 1/2), 4.30 eV for La on O (3−), 3.54 eV for La on F (2−), 5.82 eV for F on La (3−, spin 1/2), 3.91 eV for La on O (2−, spin 1/2), 7.32 eV for O on La (3−), 5.00 eV for the La vacancy (2−, spin 1/2), 3.82 eV for interstitial O (−, spin 1/2), 3.96 eV for La on F (−, spin 1/2), 4.12 eV for La on O (−), 9.98 eV for F on La (2−), 11.42 eV for O on La (2−, spin 1/2) and 15.20 eV for O on La (−). Where a defect costs more at a greater charge, by these energies it never takes that charge with the Fermi level in the gap. For O on La (5−) there is only a rough estimate from PBEsol, by which it would pin the Fermi level later. O on F (−) has 4 La at 2.43 to 2.49 Å, 3 F at 2.87 Å and 3 O at 2.94 Å, where F had 4 La at 2.59 Å, 3 F at 2.78 Å and 3 O at 2.91 Å.", "HSE06 often falls short in a gap this wide. DD-RSH-CAM, a hybrid whose exact exchange follows the crystal's screening in r²SCAN, puts the band edges 7.5 eV apart, by our DFT code and without spin–orbit coupling. In oxides that is often 0.5 eV or more too wide. With its edges in place of HSE06's, the same defects would give a p-type limit of 2.48 eV and an n-type limit of 1.14 eV. In our tests on four oxides and nitrides, published n-type limits lay within about 0.2 eV of DD-RSH-CAM's, and three p-type ones between the two hybrids'.", "F on La (2+), F on La (+) and O on La (+) are left out, since each doesn't hold that charge here, and takes electrons from the valence band or from distant atoms. Whether a defect holds a charge was tested only in PBEsol or r²SCAN, so a state that is left out might be held with the Fermi level between r²SCAN's band edge and HSE06's. A hole or an electron in a wide orbital that is made of a band's own states is taken to move with that band's edge from r²SCAN to HSE06. The formation energies above include that change, which is 0.66 eV for F on La (3−, spin 1/2), 1.00 eV for La on O (3−), 0.50 eV for La on O (2−, spin 1/2) and 1.00 eV for La on O (4−, spin 1/2)."]}, "run_times": {"this_property": ["Our DFT code, r²SCAN single point (6 atoms, 108 k-points): 5 s on 4 vCPUs (AMD EPYC).", "Our DFT code, HSE06 single point with band energies (6 atoms, 64 k-points, bands at 1 k-point): 16 s on 16 vCPUs (AMD EPYC).", "Our DFT code, r²SCAN single point with band energies (6 atoms, 196 k-points, bands at 4 k-points): 5 s on 4 vCPUs (AMD EPYC).", "Our DFT code, r²SCAN DFPT Γ-point phonons, permittivity and Born charges with their ground state (6 atoms, 108 k-points, further k-points of its own for the field's response): 23 s on 4 vCPUs (AMD EPYC).", "pydefect, finite-size charge corrections, 109 runs: 2 to 3 s each on 4 vCPUs, summing to 3.8 min.", "Our DFT code, r²SCAN DFPT permittivity and Born charges with their ground state (6 atoms, 108 k-points, further k-points of its own for the field's response): 14 s on 4 vCPUs (AMD EPYC).", "Our DFT code, RPA@r²SCAN dielectric matrix at one q-point with its ground state (6 atoms, 4 k-points, 859 empty bands, 150 eV screening cutoff): 8 s on 4 vCPUs (AMD EPYC).", "Our DFT code, DD-RSH-CAM single point (6 atoms, 64 k-points): 13 s on 16 vCPUs (AMD EPYC).", "Our DFT code, DD-RSH-CAM's screened stand-in single point with band energies (6 atoms, 64 k-points, bands at 1 k-point): 21 s on 16 vCPUs (AMD EPYC).", "Our DFT code, r²SCAN single point, 38 runs (1 k-point): from 10 s (66 atoms) to 2.7 min (66 atoms, spin-polarised, charged cell) on 4 vCPUs (Intel Xeon), summing to 47 min.", "Its runs, timed or not, include those on the perfect crystal, and any on an element, but not those behind its hull of competing phases."]}}